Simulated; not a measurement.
{"formula": "YbCuBi", "space_group": "P6_3mc", "property": "orbital make-up of the electronic states", "method": {"name": "r²SCAN, with Löwdin's projections of the states", "program": "our DFT code", "known_error": "In our tests on 61 crystals, our DFT code and VASP agreed within 0.05 eV on a centre and 1 point on a share nine times in ten, but another choice of orbitals often changes a share by 10 to 60% of itself, and typically moves a centre by 0.1 eV, or by 0.3 for an early metal's d and 0.7 for a metal's p."}, "notes": ["Our DFT code projects the states on free atoms' orbitals, made orthogonal by Löwdin's method, and our own script averages over energy, so counts and shares are approximate.", "A shell's centre is the mean energy of the middle 80% of its filled states, over all its element's atoms, and its marks are the means around their 10% and 90% points. Its count includes its share of the bonds, so a formally empty shell has one too.", "Energies are from the Fermi level, and states are counted down to −12 eV, or −17 for Yb 5d, Bi 6s and Bi 6p. A shell may have gaps between its marks, so its centre is a mean and needn't be a level. Weight in a distant band can pull a mark far out, and the centre too.", "Densities of states are of both spins, and are converged to about 5%, except beside narrow peaks and in dips. Those at the Fermi level are averaged over about 0.1 eV, so beside a steep edge they take in its tail.", "The rest of the states lies in shells that aren't named, such as most elements' outer s, or in no orbital, as between the atoms. Most metals' empty p shells aren't projected on, so their neighbours' counts and shares take in part of that weight.", "The d shell of Yb is wide enough to take in part of the neighbours' states, so its weight in the filled states and at the Fermi level can be too high.", "These states are calculated without spin–orbit coupling, which would split Bi 6p and Yb 4f.", "The remaining notes are on the crystal's structure and ground state.", "r²SCAN binds trivalent Yb too weakly, by about 0.6 eV for each Yb atom beyond its usual error, and divalent YbCl₂ by 0.4, in our tests against measurement."], "caution": "The crystal's structure or ground state is in some doubt; see the notes after the results.", "structure": {"cell": {"a": 4.609, "c": 7.54}, "sites": [["Yb", "2a", 0, 0, 0], ["Cu", "2b", "1/3", "2/3", 0.1768], ["Bi", "2b", "1/3", "2/3", 0.7681]], "relaxed_in": "r²SCAN", "starting_structure": "a calculated one from the Materials Project"}, "values": {"filled_shells": {"Yb 5d": {"electrons_per_atom": 1.9, "centre_eV": null, "lower_mark_eV": null, "upper_mark_eV": -1.2}, "Yb 4f": {"electrons_per_atom": 13.8, "centre_eV": -0.36, "lower_mark_eV": -0.4, "upper_mark_eV": -0.3}, "Cu 3d": {"electrons_per_atom": 9.8, "centre_eV": -3.54, "lower_mark_eV": -4.2, "upper_mark_eV": -2.7}, "Bi 6s": {"electrons_per_atom": 1.5, "centre_eV": -11.91, "lower_mark_eV": -12.3, "upper_mark_eV": -9.0}, "Bi 6p": {"electrons_per_atom": 3.7, "centre_eV": -3.48, "lower_mark_eV": -5.5, "upper_mark_eV": -1.6}}, "states_at_the_fermi_level_per_eV_per_atom": 0.18, "mean_states_per_eV_per_atom_in_ranges_from_the_fermi_level": {"−1.5 to 0 eV": 3.2, "−0.3 to 0 eV": null, "0 to 0.3 eV": 0.17, "0 to 1.5 eV": 0.46}, "shares_at_the_fermi_level_percent": {"Yb 4f": 40, "Yb 5d": 30, "Bi 6p": 15, "Cu 3d": 5, "Bi 6s": 1, "the rest": 10}, "states_at_the_fermi_level_per_eV_per_atom_of_its_element": {"Yb 5d": 0.16, "Yb 4f": 0.22, "Cu 3d": 0.029, "Bi 6s": 0.005, "Bi 6p": 0.08}}, "ground_state": {"method": "r²SCAN", "program": "our DFT code", "energy_above_hull_meV_per_atom": 58, "magnetic_order": "none"}, "notes_on_the_results": {"notes": ["Part of Yb 5d lies far down, among the s bands, which pull its lower mark down to −11.9 eV, and can pull its centre too, which comes out at −4.33 eV, so neither is given as a value.", "No mean is given from −0.3 to 0 eV, since so many states lie near the range's far end that the table's steps of 0.05 eV, with a slight error in the Fermi level, could change it by over a tenth.", "Within 1.5 eV of the Fermi level the density of states, per eV and atom and averaged over about 0.1 eV, is highest (21.97) at −0.35 eV. It stays above half of that from −0.47 to −0.28 eV. Within 1.5 eV of the Fermi level it is lowest (0.015) at −0.70 eV.", "The remaining notes are on the crystal's structure and ground state.", "Learned potentials relaxed some other structures of this formula and put them higher, and DFT didn't calculate them, so one may still be lower.", "r²SCAN puts ytterbium's filled 4f states too high, which often closes a gap. In that functional the crystal's electrons nearly fill whole bands, so the real one may well be a semiconductor."]}, "run_times": {"this_property": ["Our DFT code, r²SCAN single point with density of states (6 atoms, 405 k-points, 2,601-point k-mesh for the density of states): 61 s on 4 vCPUs (AMD EPYC)."]}}